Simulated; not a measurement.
{"material": "amorphous Si₀.₇Zn₀.₃O₁.₇ on 3C-SiC", "family": "amorphous insulators on silicon, germanium and other cubic channels", "design": {"channel": "3C-SiC", "host": "Si", "guest": "Zn", "share": 0.3, "nitrogen": 0}, "what": "one cell of amorphous Si₀.₇Zn₀.₃O₁.₇", "formula": "Zn13O75Si31", "method": "Quenched from the melt with the learned potential PET-MAD, which also gave the vibrations, and relaxed with its cell in r²SCAN (our DFT code). The gap with vibrations is from one snapshot, so its difference from the gap at rest is noisy. A gap is at Γ. It passes over one filled level for every 20 anions, and up to as many empty ones that are spread over fewer than ten atoms. The optical permittivity is from r²SCAN in VASP.", "check_against_measurements": {"summary": "This method failed its check, against internal photoemission from one group on 12 channels and photoemission from seven groups on silicon. Between channels, a change in the insulator's conduction edge over the channel's valence edge was 0.68 eV off (root mean square), where 0.5 was allowed and predicting no change gives 0.70. A change of insulator was 0.69 eV off for electrons, against 0.64, and 0.87 for holes, against 0.92. Without silica, both were about twice as far off as predicting no change. Against internal photoemission, the conduction edges of insulators other than silica lay 0.5 eV too low on silicon, on average, and 0.5 eV too high on germanium. Barriers for holes were 0.7 eV too high on average, and Al₂O₃'s and HfO₂'s on silicon 0.9 to 2.3 eV too high. Nine of the alloy channels weren't compared, SiGe among them. The channel's gap, which the barrier for electrons subtracts, is unchecked, as are the density, the permittivity and the bonds.", "properties": {}}, "caveats": ["By our own rule, a cell is partly crystallised if its cations' strongest Bragg peak is over half a perfect crystal's. Glassy ones have 0.15 to 0.4 of it, and some lie between.", "The hybrid's gaps of these glasses can miss those of real films by about 2 eV either way. Silica's is 9.9 eV against a measured 8.9 (Afanas'ev and Stesmans, 2000)."], "quench_ps": 14.1, "partly_crystallised": false, "density_g_cm3": 2.824, "optical_permittivity_zz": 2.392, "gap_ev": {"r2scan": 4.087, "hse06": 5.346, "dielectric_dependent_pbe0": 7.849, "dielectric_dependent_pbe0_with_vibrations": 7.519}, "cations": {"Si": {"anions_around": 4.0, "median_bond_angstrom": 1.621}, "Zn": {"anions_around": 3.538, "median_bond_angstrom": 1.945}}, "largest_force_left_ev_angstrom": 0.045, "structure_from_learned_potential": {"lattice_angstrom": [[12.016, 0.0, 0.0], [0.0, 12.016, 0.0], [0.0, 0.0, 12.016]], "sites_fractional": [["O", 0.236, 0.8847, 0.859], ["O", 0.1543, 0.1479, 0.6097], ["O", 0.3378, 0.5842, 0.5652], ["O", 0.7905, 0.401, 0.8708], ["Si", 0.244, 0.6829, 0.566], ["Si", 0.9426, 0.8635, 0.2797], ["Si", 0.0526, 0.3193, 0.9692], ["Si", 0.0076, 0.1904, 0.2975], ["O", 0.4464, 0.3726, 0.4382], ["O", 0.8669, 0.8715, 0.3974], ["O", 0.4319, 0.1134, 0.272], ["Si", 0.6718, 0.1085, 0.9723], ["Zn", 0.674, 0.453, 0.1743], ["O", 0.8655, 0.9308, 0.1945], ["Si", 0.8557, 0.2232, 0.5934], ["Zn", 0.1557, 0.8851, 0.4067], ["Si", 0.8495, 0.7857, 0.5046], ["O", 0.9617, 0.7349, 0.2478], ["O", 0.0984, 0.1822, 0.3973], ["Si", 0.9051, 0.6382, 0.1758], ["O", 0.2592, 0.0343, 0.397], ["Si", 0.1353, 0.1132, 0.0952], ["O", 0.4306, 0.9493, 0.054], ["Si", 0.67, 0.455, 0.902], ["O", 0.4221, 0.745, 0.1467], ["O", 0.9583, 0.3509, 0.0616], ["Si", 0.1081, 0.2403, 0.5211], ["O", 0.8902, 0.1498, 0.3458], ["O", 0.239, 0.4534, 0.246], ["O", 0.9455, 0.5219, 0.634], ["O", 0.0608, 0.9685, 0.5156], ["O", 0.4772, 0.986, 0.5467], ["O", 0.0163, 0.0013, 0.7208], ["Si", 0.0031, 0.5745, 0.5246], ["O", 0.3738, 0.5154, 0.8172], ["O", 0.897, 0.7234, 0.8336], ["O", 0.7286, 0.729, 0.5095], ["O", 0.5885, 0.6161, 0.1411], ["O", 0.6286, 0.4176, 0.0262], ["Si", 0.313, 0.0429, 0.2757], ["Si", 0.6643, 0.705, 0.2116], ["Si", 0.8389, 0.2757, 0.8495], ["O", 0.6892, 0.816, 0.1411], ["Zn", 0.4937, 0.3196, 0.0341], ["O", 0.6605, 0.8102, 0.8738], ["O", 0.4174, 0.8645, 0.7199], ["O", 0.5712, 0.1753, 0.0343], ["O", 0.6108, 0.7332, 0.3308], ["Si", 0.927, 0.7663, 0.9541], ["O", 0.1264, 0.0069, 0.0133], ["Zn", 0.4223, 0.6122, 0.6976], ["Si", 0.7775, 0.9098, 0.0965], ["Zn", 0.9303, 0.0303, 0.4407], ["O", 0.5198, 0.7755, 0.5366], ["O", 0.8095, 0.3716, 0.2232], ["O", 0.2503, 0.7344, 0.6953], ["O", 0.2592, 0.7906, 0.4828], ["O", 0.7653, 0.2726, 0.5118], ["Si", 0.2841, 0.8585, 0.7378], ["Si", 0.3632, 0.4665, 0.2061], ["O", 0.4097, 0.3478, 0.6814], ["Zn", 0.2714, 0.4464, 0.9219], ["O", 0.8587, 0.0798, 0.5897], ["Si", 0.1635, 0.8835, 0.9735], ["O", 0.9394, 0.691, 0.491], ["O", 0.1891, 0.3465, 0.5035], ["O", 0.3937, 0.3309, 0.9116], ["O", 0.0575, 0.9237, 0.2955], ["O", 0.5573, 0.6719, 0.737], ["Zn", 0.4373, 0.2626, 0.3235], ["O", 0.0336, 0.1266, 0.182], ["O", 0.7673, 0.1917, 0.9286], ["O", 0.776, 0.6263, 0.2213], ["Si", 0.5134, 0.8838, 0.6219], ["Si", 0.9361, 0.3938, 0.1848], ["O", 0.2453, 0.1026, 0.1741], ["O", 0.4244, 0.346, 0.1809], ["Si", 0.1142, 0.0204, 0.627], ["O", 0.0068, 0.4921, 0.4223], ["O", 0.6879, 0.5893, 0.8951], ["O", 0.3836, 0.5369, 0.0864], ["O", 0.055, 0.8076, 0.9591], ["O", 0.626, 0.414, 0.3237], ["Si", 0.68, 0.9256, 0.8059], ["Si", 0.4407, 0.3956, 0.7993], ["O", 0.9714, 0.269, 0.8721], ["Zn", 0.3392, 0.9472, 0.4998], ["Si", 0.3598, 0.8615, 0.1232], ["Si", 0.4696, 0.6429, 0.0764], ["Si", 0.6001, 0.6887, 0.8602], ["O", 0.8078, 0.9691, 0.7859], ["O", 0.1225, 0.4252, 0.9322], ["O", 0.9685, 0.5234, 0.1939], ["Zn", 0.4838, 0.0766, 0.119], ["Si", 0.6049, 0.7015, 0.4639], ["O", 0.4977, 0.6785, 0.9512], ["O", 0.3354, 0.9128, 0.2465], ["Si", 0.8882, 0.9777, 0.6802], ["O", 0.5693, 0.5705, 0.4713], ["O", 0.6297, 0.9095, 0.683], ["O", 0.2294, 0.9531, 0.6549], ["O", 0.8211, 0.2432, 0.7213], ["O", 0.5761, 0.4119, 0.8153], ["Si", 0.5224, 0.4746, 0.387], ["Zn", 0.3318, 0.4051, 0.5599], ["O", 0.871, 0.8635, 0.6113], ["O", 0.9815, 0.2644, 0.5641], ["O", 0.1366, 0.223, 0.0174], ["Zn", 0.7691, 0.3248, 0.3706], ["O", 0.0162, 0.3246, 0.2694], ["O", 0.2418, 0.8281, 0.0669], ["Zn", 0.136, 0.4343, 0.3604], ["Zn", 0.9144, 0.6054, 0.7499], ["O", 0.441, 0.5344, 0.2959], ["O", 0.9061, 0.6687, 0.0461], ["O", 0.1275, 0.6222, 0.5512], ["O", 0.6252, 0.0287, 0.8739], ["O", 0.7152, 0.025, 0.0709], ["O", 0.8469, 0.8692, 0.9901]]}, "structure_after_r2scan": {"lattice_angstrom": [[12.103, -0.27, 0.271], [-0.27, 11.768, 0.066], [0.271, 0.066, 12.068]], "sites_fractional": [["O", 0.2389, 0.9001, 0.855], ["O", 0.1493, 0.1505, 0.6056], ["O", 0.3314, 0.5852, 0.5771], ["O", 0.8005, 0.4241, 0.8603], ["Si", 0.2343, 0.6776, 0.5767], ["Si", 0.9415, 0.8648, 0.2743], ["Si", 0.0584, 0.3226, 0.9709], ["Si", 0.0109, 0.1912, 0.3009], ["O", 0.444, 0.362, 0.4431], ["O", 0.8649, 0.8684, 0.3945], ["O", 0.4289, 0.1045, 0.2691], ["Si", 0.6815, 0.1182, 0.9756], ["Zn", 0.6824, 0.447, 0.1738], ["O", 0.8733, 0.9376, 0.1896], ["Si", 0.8585, 0.2302, 0.593], ["Zn", 0.1476, 0.8734, 0.4082], ["Si", 0.8515, 0.7824, 0.5053], ["O", 0.9483, 0.7349, 0.2364], ["O", 0.1037, 0.1888, 0.3945], ["Si", 0.8999, 0.6327, 0.1654], ["O", 0.2543, 0.0277, 0.395], ["Si", 0.1368, 0.1117, 0.096], ["O", 0.4333, 0.9436, 0.0506], ["Si", 0.6741, 0.4629, 0.8993], ["O", 0.4109, 0.7391, 0.1512], ["O", 0.9588, 0.3394, 0.0642], ["Si", 0.1096, 0.2452, 0.5184], ["O", 0.8941, 0.1449, 0.3531], ["O", 0.2408, 0.4416, 0.2506], ["O", 0.9169, 0.518, 0.6292], ["O", 0.0572, 0.9634, 0.5153], ["O", 0.4756, 0.9894, 0.5333], ["O", 0.0114, 0.9965, 0.7191], ["Si", 0.9954, 0.5741, 0.5307], ["O", 0.3856, 0.516, 0.8268], ["O", 0.9013, 0.7179, 0.8242], ["O", 0.7359, 0.7096, 0.5066], ["O", 0.5825, 0.6197, 0.1403], ["O", 0.6382, 0.4216, 0.0256], ["Si", 0.304, 0.04, 0.2701], ["Si", 0.6661, 0.7013, 0.2085], ["Si", 0.8492, 0.2939, 0.8455], ["O", 0.6993, 0.8158, 0.1395], ["Zn", 0.5004, 0.3168, 0.0371], ["O", 0.6527, 0.8233, 0.8723], ["O", 0.4101, 0.8651, 0.7077], ["O", 0.585, 0.1786, 0.0492], ["O", 0.6203, 0.7292, 0.3316], ["Si", 0.9301, 0.7601, 0.9434], ["O", 0.129, 0.9969, 0.0244], ["Zn", 0.4208, 0.6152, 0.6995], ["Si", 0.7908, 0.9125, 0.0909], ["Zn", 0.9297, 0.0252, 0.4459], ["O", 0.5346, 0.7815, 0.5355], ["O", 0.8077, 0.3599, 0.2253], ["O", 0.2347, 0.7364, 0.7015], ["O", 0.2507, 0.7839, 0.4859], ["O", 0.7674, 0.2754, 0.5162], ["Si", 0.2778, 0.8637, 0.7331], ["Si", 0.3659, 0.4568, 0.2116], ["O", 0.4149, 0.3506, 0.6875], ["Zn", 0.2875, 0.4518, 0.946], ["O", 0.8618, 0.0852, 0.5928], ["Si", 0.1659, 0.8788, 0.9702], ["O", 0.953, 0.702, 0.4979], ["O", 0.1929, 0.3554, 0.5053], ["O", 0.4003, 0.3275, 0.9208], ["O", 0.0609, 0.9165, 0.2935], ["O", 0.555, 0.6802, 0.7366], ["Zn", 0.4377, 0.2528, 0.3279], ["O", 0.0373, 0.1263, 0.1867], ["O", 0.7747, 0.2117, 0.931], ["O", 0.7687, 0.6124, 0.21], ["Si", 0.513, 0.8929, 0.6147], ["Si", 0.9354, 0.387, 0.1854], ["O", 0.2462, 0.1095, 0.1713], ["O", 0.4285, 0.3382, 0.1859], ["Si", 0.1109, 0.0181, 0.6233], ["O", 0.0043, 0.5002, 0.4217], ["O", 0.6858, 0.6006, 0.8873], ["O", 0.3856, 0.5272, 0.0889], ["O", 0.0595, 0.7984, 0.9492], ["O", 0.6257, 0.4133, 0.3253], ["Si", 0.6704, 0.9422, 0.8045], ["Si", 0.4468, 0.3948, 0.8058], ["O", 0.9804, 0.2935, 0.8653], ["Zn", 0.3376, 0.9423, 0.4929], ["Si", 0.3524, 0.8543, 0.1175], ["Si", 0.4678, 0.643, 0.0795], ["Si", 0.5958, 0.6966, 0.8579], ["O", 0.8015, 0.978, 0.7867], ["O", 0.1372, 0.4326, 0.9515], ["O", 0.9651, 0.5214, 0.188], ["Zn", 0.4886, 0.0688, 0.1204], ["Si", 0.6107, 0.6975, 0.4648], ["O", 0.4958, 0.6812, 0.9541], ["O", 0.3138, 0.9078, 0.2357], ["Si", 0.884, 0.9792, 0.6804], ["O", 0.561, 0.5666, 0.4751], ["O", 0.619, 0.9324, 0.684], ["O", 0.2255, 0.9557, 0.6482], ["O", 0.8285, 0.2545, 0.7218], ["O", 0.5832, 0.4096, 0.8182], ["Si", 0.5198, 0.469, 0.3892], ["Zn", 0.3314, 0.4011, 0.5707], ["O", 0.8557, 0.8661, 0.6099], ["O", 0.9845, 0.2737, 0.5588], ["O", 0.1323, 0.2162, 0.008], ["Zn", 0.762, 0.3277, 0.3761], ["O", 0.0152, 0.3277, 0.2708], ["O", 0.2437, 0.8136, 0.0525], ["Zn", 0.1329, 0.4415, 0.3638], ["Zn", 0.8836, 0.581, 0.7608], ["O", 0.4415, 0.5275, 0.2996], ["O", 0.9022, 0.6582, 0.0352], ["O", 0.1199, 0.6066, 0.5702], ["O", 0.6246, 0.0473, 0.8767], ["O", 0.7314, 0.0272, 0.0604], ["O", 0.8589, 0.8669, 0.9851]]}, "run_times": ["r²SCAN and HSE06 on the channel's crystal in our DFT code (8 atoms): 9 s on 16 vCPUs (AMD EPYC).", "melt, quench and vibrations of the glass with PET-MAD, 6 runs (119 atoms): 2,493 to 3,565 s each on 4 vCPUs (AMD EPYC).", "r²SCAN relaxation of the glass in our DFT code, 6 runs (119 atoms): 314 to 859 s each on 16 vCPUs (AMD EPYC).", "levels of the glass in our DFT code, once with HSE06 and twice with dielectric-dependent PBE0, 6 runs (119 atoms): 268 to 503 s each on 16 vCPUs (AMD EPYC, Intel Xeon).", "melt and quench of the insulator on the channel with PET-MAD, 10 runs (247 atoms): 660 to 1,842 s each on 16 vCPUs (AMD EPYC, Intel Xeon).", "r²SCAN relaxation of the stack in our DFT code, 10 runs (247 atoms): 121 to 263 s each on 16 vCPUs (AMD EPYC, Intel Xeon)."]}